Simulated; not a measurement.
{"formula": "FeSnF6", "space_group": "C2/m", "property": "effective masses", "method": {"name": "r²SCAN+U without spin–orbit coupling or phonons, as the bare bands' conductivity masses, averaged over each edge's carriers at 300 K", "program": "The DFT code and BoltzTraP2 26.3.1"}, "notes": ["A carrier's mass is the harmonic mean over directions.", "The distance to the next band is the least at one k-point, among the states within 0.1 eV of the edge.", "The moments are held in their order, which a real crystal may have lost at 300 K. Another order, even of nearly the same energy, can halve or double a heavy mass.", "Values are capped at 50 mₑ. A heavier mass is only rough, and the interpolation's noise can make it far too light.", "These masses can depend strongly on the U, and with the same U two codes differed by a quarter in one of our tests. Real carriers in such a crystal may hop as small polarons, which are left out.", "The remaining notes are on the crystal's structure and ground state.", "In our tests on five chlorides and bromides, the gap in r²SCAN with a U was up to 1.5 eV too narrow. We have tested no fluoride, whose gap may be several eV too narrow.", "r²SCAN+U can choose the wrong magnetic order, or give one to a crystal that really has none.", "With a U, an order of the d orbitals can distort a crystal far more than it really does."], "caution": "Some of these results are doubtful; see the notes after them.", "values": {"electron_mass_mₑ": 0.6, "electron_masses_by_direction_mₑ": {"along b": 0.58, "at 7° from the normal to the ab plane": 0.6, "at 7° from a": 0.63}, "electron_density_of_states_mass_mₑ": 0.59, "effective_density_of_conduction_states_at_300_K_per_cm3": 1.1e+19, "distance_to_the_next_conduction_band_of_its_spin_eV": 1.06, "hole_mass_mₑ": 40, "hole_masses_by_direction_mₑ": {"along b": 26, "normal to the ab plane": 27, "along a": "over 50"}, "hole_density_of_states_mass_mₑ": 18, "effective_density_of_valence_states_at_300_K_per_cm3": 1.8e+21, "distance_to_the_next_valence_band_of_its_spin_eV": 1.81}, "structure": {"cell": {"a": 7.811, "b": 8.104, "c": 5.554, "beta": 134.5}, "sites": [["Fe", "2a", 0, 0, 0], ["Sn", "2b", 0, 0.5, 0], ["F", "4g", 0, 0.2579, 0], ["F", "4i", 0.1977, 0, 0.8913], ["F", "4i", 0.3131, 0, 0.5163]], "relaxed_in": "r²SCAN+U (U = 2.5 eV on Fe)", "starting_structure": "a calculated one from the Open Quantum Materials Database"}, "ground_state": {"method": "r²SCAN+U", "program": "dft", "energy_above_hull_meV_per_atom": 14, "magnetic_order": "antiferromagnetic"}, "notes_on_the_results": {"notes": ["Holes: 26.0 mₑ along b, 27.1 normal to the ab plane and over 100000 along a, with a harmonic mean of 39.8. Their density-of-states mass, with all bands and valleys, is 17.5 mₑ. At the edge's own wavevector, the next band of its spin lies 2.14 eV lower. Among the states within 0.1 eV of the edge, that vertical distance falls to about 1.81 eV.", "The magnetic cell is twice as large as the crystal's primitive cell. That folds the bands, so the next band can be the same one, brought from another wavevector.", "The remaining notes are on the crystal's structure and ground state.", "The crystal's relaxation began in space group Fm-3m with 8 atoms in the primitive cell, and didn't keep that symmetry.", "The crystal lies 14 meV per atom above another structure of this formula, one from the Materials Project in space group P-1."], "on_the_method": {"known_error": "We have no test on magnets or on bands as narrow as its holes', whose masses depend strongly on the functional and the U, and whose real carriers often hop as small polarons."}}, "run_times": {"this_property": ["r²SCAN+U single point with band energies, 6 runs (16 atoms, 192 k-points, spin-polarised): from 10 s (bands at 1 k-point) to 53 s (bands at 320 k-points) on 16 vCPUs (AMD EPYC), summing to 3.0 min.", "BoltzTraP2, band interpolation and Boltzmann transport (16 atoms, 4 bands, 269 irreducible k-points): 6 s on 4 vCPUs (AMD EPYC).", "Together these used 49 vCPU-minutes."]}}